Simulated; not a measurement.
{"formula": "SnWF5", "space_group": "C2/c", "property": "Bader charges", "method": {"name": "r²SCAN+U (U = 3 eV on W), with Bader's analysis of the density", "program": "our DFT code", "known_error": "In our tests on over 100 crystals, our DFT code's and VASP's mean charges of an element differed by 0.01 e in the median, and by about 0.3 e at most, in perchlorates, where our DFT code's match a calculation with all the electrons."}, "notes": ["A Bader charge is not an oxidation state: in a salt it's usually smaller, and in an alloy it also counts how the atoms share the space.", "Our own script averages the atoms' charges, and gives any maximum of the density on a bond between two like atoms of a non-metal or metalloid to those atoms.", "The values leave out spin–orbit coupling.", "The remaining notes are on the crystal's structure and ground state.", "The gap in r²SCAN+U may be too narrow, but a U on Mo or W can also open a gap in a crystal that is really a metal.", "The magnetic orders were compared without spin–orbit coupling, which is strong on W, and can change which is lowest.", "r²SCAN+U can choose the wrong magnetic order, or give one to a crystal that really has none."], "caution": "The crystal's structure or ground state is in some doubt; see the notes after the results.", "structure": {"cell": {"a": 7.328, "b": 7.506, "c": 7.778, "beta": 97.89}, "sites": [["Sn", "4e", 0, 0.4608, 0.25], ["W", "4a", 0, 0, 0], ["F", "4e", 0, 0.8979, 0.25], ["F", "8f", 0.1036, 0.2346, 0.1218], ["F", "8f", 0.2745, 0.0698, 0.5091]], "relaxed_in": "r²SCAN+U (U = 3 eV on W)", "starting_structure": "a calculated one from the Alexandria database"}, "values": {"mean_charges_e": {"Sn": 1.66, "W": 2.24, "F": -0.78}, "mean_basin_volumes_Å3": {"Sn": 21.4, "W": 14.0, "F": 14.1}}, "ground_state": {"method": "r²SCAN+U", "program": "our DFT code", "energy_above_hull_meV_per_atom": 25, "magnetic_order": "antiferromagnetic"}, "notes_on_the_results": {"notes": ["The remaining notes are on the crystal's structure and ground state.", "The crystal's relaxation moved far from the starting structure.", "The lowest calculated mixture of competing phases rests on the fitted energy of W, with which that metal's compounds are usually off by 0.1 eV for each of its atoms, and seldom by over 0.3. Alloys and other metal-rich compounds of W are left out in r²SCAN+U, and one of them might lower the mixture."]}, "run_times": {"this_property": ["Our DFT code, r²SCAN+U single point with Bader charges (28 atoms, 90 k-points, spin-polarised): 33 s on 16 vCPUs (AMD EPYC)."]}}